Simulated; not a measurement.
{"formula": "Ba5Y8Mn4O21", "space_group": "I4/m", "property": "core-level binding energy in X-ray photoemission", "of": {"line": "Y 3d5/2"}, "method": {"name": "HSE06 without the valence electrons' spin–orbit coupling, with a core electron taken out of one atom in a supercell of 76 atoms, and the valence electrons relaxed (ΔSCF)", "program": "dft", "known_error": "In our tests without moments, this calculation in HSE06 put 15 measured lines of elements past Ti too low by 0.4 to 2.8 eV, so only differences between one element's crystals should be set against measurements."}, "notes": ["The spins were started in the crystal's antiferromagnetic order, but without its U.", "Counted from the valence band's top, an energy tells as much of that top as of the atom's charge, and a spectrum that is counted from the Fermi level would lie higher.", "The sites of Y are numbered as the structure lists them, and a value without a site is the mean over its atoms.", "The energies are the calculation's own, with no measured line to set their scale. In the supercell, the DFT code's search for a lower state of the electrons was off. Satellites, vibrations and surfaces are left out.", "The remaining notes are on the crystal's structure and ground state.", "In our tests on oxides of divalent Mn or Ni, the gap in r²SCAN with a U was mostly too narrow, by up to 1.8 eV.", "r²SCAN+U can choose the wrong magnetic order, or give one to a crystal that really has none."], "caution": "The crystal's structure or ground state is in some doubt; see the notes after the results.", "structure": {"cell": {"a": 13.876, "c": 5.751}, "sites": [["Ba", "2a", 0, 0, 0], ["Ba", "8h", 0.139, 0.4657, 0], ["Y", "8h", 0.1696, 0.7519, 0], ["Y", "8h", 0.3582, 0.5889, 0], ["Mn", "8h", 0.0402, 0.2492, 0], ["O", "2b", 0, 0, 0.5], ["O", "8h", 0.038, 0.6269, 0], ["O", "16i", 0.0485, 0.8222, 0.2511], ["O", "16i", 0.1489, 0.2574, 0.2507]], "relaxed_in": "r²SCAN+U (U = 1.7 eV on Mn)", "starting_structure": "a calculated one from the Materials Project"}, "values": {"binding_energy_from_the_valence_band_top_eV": 154.86, "binding_energy_from_the_valence_band_top_by_site_eV": {"Y1": 154.94, "Y2": 154.77}, "counted_from": "the valence band's top"}, "ground_state": {"method": "r²SCAN+U", "program": "dft", "energy_above_hull_meV_per_atom": 0, "magnetic_order": "antiferromagnetic"}, "notes_on_the_results": {"notes": ["The same calculation in plain r²SCAN gives a mean of 157.25 eV. Part of that difference is the core's own, and alike in all of the element's crystals.", "The hole leaves the supercell charged. The DFT code adds 0.43 eV for its periodic images, with the electrons' permittivity of 4.6 to 4.7 that it gives in PBEsol+U.", "The remaining notes are on the crystal's structure and ground state.", "In rougher runs, whose k-points may differ, another magnetic order lies only 2.0 meV per Mn above the one that is given, and has a gap in r²SCAN+U that is about 0.3 eV narrower."]}, "run_times": {"this_property": ["HSE06 single point (76 atoms, 6 k-points, spin-polarised): 3.6 min on 16 vCPUs (AMD EPYC).", "PBEsol+U DFPT permittivity and Born charges with their ground state (76 atoms, 18 k-points, further k-points of its own for the field's response, spin-polarised): 13 min on 16 vCPUs (AMD EPYC).", "pydefect, image-charge correction: 3 s on 4 vCPUs (AMD EPYC).", "HSE06 ΔSCF core-level binding energy from a ground state and a core-hole run, 2 runs (76 atoms, 6 k-points, spin-polarised): 75 to 84 min each on 32 vCPUs.", "r²SCAN+U single point (76 atoms, 6 k-points, spin-polarised): 27 s on 16 vCPUs (AMD EPYC).", "r²SCAN single point (76 atoms, 6 k-points, spin-polarised): 20 s on 16 vCPUs (AMD EPYC).", "r²SCAN ΔSCF core-level binding energy from a ground state and a core-hole run, 2 runs (76 atoms, 6 k-points, spin-polarised): 2.8 min each on 16 vCPUs (AMD EPYC).", "Together these used 91 vCPU-hours."]}}